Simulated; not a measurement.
{"formula": "LaNi2In", "space_group": "Pmma", "property": "vacancy", "of": {"defect": "In vacancy", "charge": 0}, "method": {"name": "r²SCAN supercell, relaxed in a fixed cell", "program": "dft", "known_error": "In 25 pure metals the vacancy's energy was 0.3 eV from the measured one on average and up to 1.1 eV off; no alloy or metallic compound was checked, and of magnetic compounds only two oxides, whose O vacancies were 0.3 and 0.9 eV too high."}, "notes": ["It is in a supercell of 48 atoms that repeats every 9.8 Å.", "In the compound the chemical potential of In is at most its element's, and wherever it is lower, the vacancy costs less by as much."], "values": {"formation_energy_with_its_atom_put_in_its_element_eV": 1.82, "the_same_with_no_atom_moved_eV": 2.05, "element_as": "tetragonal In (space group I4/mmm)", "change_of_net_moment_muB": 0.0}, "structure": {"cell": {"a": 5.264, "b": 4.108, "c": 7.152}, "sites": [["La", "2e", 0.25, 0, 0.2716], ["Ni", "2b", 0, 0.5, 0], ["Ni", "2e", 0.25, 0, 0.8941], ["In", "2f", 0.25, 0.5, 0.6642]], "relaxed_in": "r²SCAN", "starting_structure": "a calculated one from the Materials Project"}, "ground_state": {"method": "r²SCAN", "program": "dft", "energy_above_hull_meV_per_atom": 4, "magnetic_order": "none"}, "notes_on_the_results": {"notes": ["Relaxing moves the nearest atoms: 4 Ni by 0.03 Å outwards on average.", "A learned potential (PET-OMat) gave DFT its first guess, and found no other low minimum by pushing the atoms around this vacancy."]}, "run_times": {"this_property": ["The learned potential PET-OMat, relaxations of a supercell with a vacancy (47 atoms, 1 defect position): 33 s on 16 vCPUs (AMD EPYC).", "r²SCAN relaxation in a fixed cell, 2 runs (18 k-points, 4 steps): 44 s (48 atoms) and 53 s (47 atoms) on 16 vCPUs (AMD EPYC).", "r²SCAN single point, 5 runs: from 30 s (47 atoms, 18 k-points) to 3.4 min (47 atoms, 180 k-points) on 16 vCPUs (AMD EPYC), summing to 7.6 min.", "r²SCAN single point (8 atoms, 108 k-points): 26 s on 4 vCPUs (AMD EPYC).", "Together these used 2.6 vCPU-hours.", "Its runs, timed or not, include those on the perfect crystal, but not any shared ones behind its element's energy."]}}